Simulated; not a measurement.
{"formula": "CaCN2", "space_group": "R-3m", "property": "point defect", "of": {"defect": "La on Ca's site"}, "method": {"name": "HSE06 supercell at one k-point, with the atoms held where r²SCAN left them after a search in PBEsol, and corrected for its size", "program": "VASP 6.6.1, with our DFT code for the band gap and the permittivities, and pydefect 0.10.1 for the correction", "known_error": "Twenty donors' levels were 0.13 eV from measured ones on average, but the eight deeper than 0.1 eV were 0.3 off and the worst 1.2."}, "notes": ["Charges from +1 to −3 were calculated, in a supercell of 64 atoms whose images lie 9.8 Å apart. There, at one mean-value k-point, away from Γ, VASP relaxed 17 defect structures with PBEsol, and then, with r²SCAN, the best at each charge that the defect held. A relaxation stops, often at its first step in the second functional, once it is predicted to gain under 4 meV more in the first or 8 meV in the second, and that gain is counted. One that runs out of steps may have up to 50 meV left. The size correction (after Kumagai and Oba) uses a static permittivity of 6.1 to 10.3 by axis.", "Where La has a partly filled d or f shell, its levels are less sure, since its structures and spins are r²SCAN's, and a hybrid too can misplace such a shell.", "This La has its usual valence at a charge of +1, so at −1 the last electrons may be trapped on the host's atoms beside it. Only the nearest neighbours are listed, so longer bonds may be left out.", "The remaining notes are on the crystal's structure and ground state.", "The gap in r²SCAN is typically 20 to 30% too narrow, by our tests."], "caution": "Some of these results are doubtful; see the notes after them.", "values": {"host_band_gap_eV": 4.82, "stable_charges": [1, -1], "transition_levels": [{"charges": "+1/-1", "above_valence_band_eV": 3.98, "below_conduction_band_eV": 0.84}]}, "structure": {"cell": {"a": 3.683, "c": 14.795}, "sites": [["Ca", "3a", 0, 0, 0], ["C", "3b", 0, 0, 0.5], ["N", "6c", 0, 0, 0.417]], "relaxed_in": "r²SCAN", "starting_structure": "a measured one from the Crystallography Open Database"}, "ground_state": {"method": "r²SCAN", "program": "our DFT code", "energy_above_hull_meV_per_atom": 0, "magnetic_order": "none"}, "notes_on_the_results": {"notes": ["VASP then ran HSE06 on five of the defect's structures and on the perfect cell, with the atoms held. Those are the states that were stable in r²SCAN or might become so, and the hybrid hasn't tested any other charge. The valence-band top is the perfect cell's highest level, moved by r²SCAN's step from its k-point to the true top, and the gap of 4.8 eV is HSE06's by our DFT code.", "As the Fermi level rises through the gap, the defect's charge goes from +1 to −1. (+1/−1) lies 3.98 eV above the valence-band top and 0.84 eV below the conduction-band bottom. It takes more than one electron at once (negative U), and there the charge 0 lies 0.10 eV higher.", "Counting from the valence-band top, the study from r²SCAN's energies, in the same gap, has (+1/−1) at 3.86 eV.", "At a charge of +1, it has 6 N at 2.51 Å, where Ca had 6 N at 2.46 Å. At a charge of −1, it has 6 N at 2.40 to 2.78 Å and 1 C at 2.54 Å, where Ca had 6 N at 2.46 Å, and lies 0.4 Å off the site.", "HSE06 often makes so wide a gap too narrow, by a few tenths of an eV or, in the widest, by over 2 eV, so levels may lie further from one edge or both than is given, and one just inside the true gap may be missed."]}, "run_times": {"this_property": ["Our DFT code, r²SCAN single point (4 atoms, 196 k-points): 3 s on 4 vCPUs (AMD EPYC).", "Our DFT code, HSE06 single point with band energies (4 atoms, 108 k-points, bands at 3 k-points): 8 s on 16 vCPUs (AMD EPYC).", "Our DFT code, r²SCAN single point with band energies (4 atoms, 320 k-points, bands at 4 k-points): 5 s on 4 vCPUs (AMD EPYC).", "Our DFT code, r²SCAN DFPT Γ-point phonons, permittivity and Born charges with their ground state (4 atoms, 196 k-points, further k-points of its own for the field's response): 13 s on 4 vCPUs (AMD EPYC).", "pydefect, finite-size charge corrections, 22 runs: 2 to 4 s each on 4 vCPUs, summing to 53 s.", "Its runs, timed or not, include those on the perfect crystal, and the semilocal search for the defect's structures."]}}